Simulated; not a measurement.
{"formula": "Zn4SeS3", "space_group": "R3m", "property": "surface energy and band edges", "of": {"face": "(1 1 -2 3)", "terminations": ["Se, with Zn at 0.14 Å beneath it as cut", "Zn, with S at 0.11 Å, Zn at 0.47 Å, S at 0.58 Å, Zn at 0.93 Å and S at 1.05 Å beneath it as cut"]}, "method": {"name": "r²SCAN on a slab", "program": "dft"}, "notes": ["The slab's two sides differ, so its energy and stress are their means, and any pair of numbers is in the order of the terminations.", "The slab is bare and stoichiometric. A learned potential (PET-OMat) chose its cut.", "The remaining notes are on the crystal's structure and ground state.", "The gap in r²SCAN is typically 20 to 30% too narrow, by our tests."], "caution": "Some of these results are doubtful; see the notes after them.", "structure": {"cell": {"a": 3.859, "c": 37.837}, "sites": [["Zn", "3a", 0, 0, 0], ["Zn", "3a", 0, 0, 0.2445], ["Zn", "3a", 0, 0, 0.4963], ["Zn", "3a", 0, 0, 0.748], ["Se", "3a", 0, 0, 0.3092], ["S", "3a", 0, 0, 0.0615], ["S", "3a", 0, 0, 0.558], ["S", "3a", 0, 0, 0.8097]], "relaxed_in": "r²SCAN", "starting_structure": "a calculated one from the Alexandria database", "slab": {"atoms": 72, "thickness_A": 17.2, "surface_cell": {"a": 6.68, "b": 12.81, "gamma": 95.0}}}, "values": {"mean_surface_energy_J_per_m2": null, "ionisation_energy_eV": null, "electron_affinity_eV": null}, "ground_state": {"method": "r²SCAN", "program": "dft", "energy_above_hull_meV_per_atom": 10, "magnetic_order": "none"}, "notes_on_the_results": {"notes": ["As cut, the slab has an electric field inside, from a polar cut or from charge that passes between its sides, and it wasn't relaxed. Another termination of this face needn't have one. Such a field tilts a slab's levels, and makes its energy depend on its thickness. So its figures are unreliable, and none is given as a value.", "The cut breaks 7.0 Zn–S (2.35 Å) and 3.5 Zn–Se (2.41 to 2.45 Å) bonds per nm², for the two new faces together."], "on_the_method": {"known_error": "None applies, since it gives no value."}}, "run_times": {"this_property": ["The learned potential PET-OMat, first guess at the structure, which DFT may not use (8 atoms): 9 s on 4 vCPUs (AMD EPYC).", "The learned potential PET-OMat, screening and relaxations of candidate slabs, 4 runs (at most 128 atoms): from 35 s (1 face) to 2.8 min (13 faces) on 16 vCPUs, summing to 6.0 min.", "r²SCAN relaxation in a fixed cell, 2 runs (48 atoms, cell with vacuum, 4 steps): 4 s (6 k-points) and 4 s (5 k-points) on one H100 GPU.", "r²SCAN relaxation in a fixed cell, 2 runs (72 atoms, cell with vacuum): 65 s (5 k-points, 4 steps) and 74 s (6 k-points, 5 steps) on 16 vCPUs (AMD EPYC).", "r²SCAN single point, 7 runs: from 12 s (8 atoms, 78 k-points) to 81 s (48 atoms, 6 k-points, cell with vacuum) on 4 vCPUs, summing to 3.5 min.", "r²SCAN single point, 14 runs: from 25 s (48 atoms, 6 k-points, cell with vacuum) to 6.5 min (72 atoms, 45 k-points, cell with vacuum) on 16 vCPUs, summing to 27 min.", "r²SCAN single point with band energies, 2 runs (72 atoms, 6 k-points, cell with vacuum): 2.1 min (bands at 17 k-points) and 2.4 min (bands at 15 k-points) on 16 vCPUs (AMD EPYC).", "r²SCAN single point with band energies, 2 runs (8 atoms, bands at 1 k-point): 7 s (49 k-points) and 8 s (100 k-points) on 4 vCPUs (AMD EPYC).", "HSE06 single point (8 atoms, 100 k-points): 9 s on 16 vCPUs (AMD EPYC).", "HSE06 single point, 2 runs (48 atoms, cell with vacuum): 4.2 min (2 k-points) and 19 min (4 k-points) on 16 vCPUs (AMD EPYC).", "Together these used 17 vCPU-hours and 9 s of an H100.", "These runs were for 6 cuts of its faces together."]}}